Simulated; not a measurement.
{"property": "core-level binding energies and their shifts (XPS)", "surface": "bare NiSi(010), in the setting Pnma, whose b is the shortest axis", "species": "CF2 (difluorocarbene), after a reaction on the surface. It is split into CF (bonded to the surface's Ni and Si) and F (bonded to the surface's Si). Within the adsorbate 1 C–F bond opened. Within the slab 4 Ni–Si bonds opened.", "structure_from": "r²SCAN+rVV10 in our DFT code relaxed it, after a search with a learned potential. That search was for the whole adsorbate and met this product on the way, so other products may lie lower, and the barrier to it wasn't calculated. In that functional it lies at -4.42 eV from the clean slab and the free adsorbate.", "series": ["Core levels of the products of the adsorption of CFx on bare NiSi(010), in the setting Pnma, whose b is the shortest axis, changing the number of F", "Core levels of the products of the adsorption of CF2 on bare silicides and aluminides, changing the compound"], "slab": "The slab was cut from the bulk crystal, with 5 atomic layers. The lowest 2 are held at the bulk's places. Here its cell has 40 Ni, 40 Si, C and 2 F in all, on 1.13 nm², which makes 0.89 of the added species per nm². This five-layer slab takes a (1×2) distortion of up to 0.5 Å, which is calculated and not a measured one, and an adsorbate can change it. The clean face is metastable, as a rearranged form of a slab of 80 atoms lies about 0.1 eV lower in r²SCAN+rVV10.", "definition": "A binding energy is the energy that takes one electron out of that atom's core shell, with the other electrons relaxed and the nuclei held, as in the main line of an X-ray photoelectron spectrum (XPS). It counts from the Fermi level. For a shift from a gas, the clean face's work function is added. A shift is this line less the other, so that a positive one is a higher binding energy. Its initial-state part is the change in the depth of the shell's Kohn–Sham level without a hole, and its final-state part is the rest, which is negative where the hole is better screened. Satellites, multiplets and vibrations are left out.", "method": "Plane-wave PAW DFT in VASP 6.6.1, in r²SCAN, RPBE and PBEsol, all on that one structure, with a cutoff of 450 eV, real-space projectors, Gaussian smearing of 0.15 eV, a shifted 3×3 mesh, and the Coulomb kernel cut off across the vacuum. The PAW files are Ni, Si_GW, C and F. Each energy is the difference of two self-consistent total energies, with and without the hole (ΔSCF). The hole is spherical and has no spin, and the rest of the core is frozen. The runs have no spin. The electron goes to the Fermi level. Our own classical correction, for a charge and its mirror image with the calculated dipole, takes out the repulsion of the hole's periodic images. Charges are Bader's, from critic2, and count the hole's own. They're only a rough guide to a shift, since a hole makes its atom's basin swell, and the border between two atoms of one element moves easily. So a species' gain of Bader electrons overstates what the hole draws from the slab, most of all where its atom is bonded to the surface. A bond here is a distance within about 0.4 Å of the sum of two covalent radii.", "scale": "The calculation gives only differences, so each functional is made to match one measured line of each element, which no shift depends on: F 1s at 694.31 eV in HF gas (as given by Beach, 1985); C 1s at 290.84 eV in CH4 gas (as given by Wang and Chong, 2025); Ni 2p3/2 at 852.8 eV from the Fermi level in NiAl (as given by Hsu et al., 1988); Si 2p3/2 at 107.1 eV in SiH4 gas (our estimate from the 107.3 eV that Ozaki et al., 2016 give for Si 2p, which we take for the doublet's centre).", "known_errors": "Our lab check was on faces of metals, clean and with atoms or small molecules. r²SCAN missed 19 measured shifts of the substrate's own top atoms by 0.07 eV on average, or 20% of their mean size (RPBE by 0.06 eV and PBEsol by 0.06 eV), and by 0.1 at most, and had the right sign in 15 of the 15 of 0.2 eV or more. It missed 34 binding energies by 0.20 eV on average, or 0.05% (RPBE by 0.26 eV and PBEsol by 0.27 eV), and by 0.7 at most. In a change of those from one species or surface to another it missed by 0.29 eV, or 23% of the changes' mean size. That met our own marks. It had no case like this one, with such a species on this sort of substrate, so these values' errors may be larger. The scale of Ni is set in a metallic crystal, and carries over to other materials less well. On such scales r²SCAN's binding energies of gases were off from measurements by -0.1 to +0.1 eV for Sn, -1.2 to -0.3 eV for Ti, -1.1 to -0.3 eV for Cr, +0.3 to +0.4 eV for Fe and +0.2 to +0.9 eV for Co (at most 0.3%), and no other element was tested. A distance between such a line and another element's has that error too, and shifts between like compounds should be surer. On the molecules by which we chose the PAW files, r²SCAN's shifts differed on average from those of all-electron PySCF, whose whole core relaxes, by 0.03 eV for F (3%; 8 molecules; 0.01 eV in the final-state part alone), 0.05 eV for C (1%; 10 molecules; 0.03 eV in the final-state part alone), 0.08 eV for Ni (8%; 3 molecules; 0.23 eV in the final-state part alone) and 0.18 eV for Si (7%; 6 molecules; 0.11 eV in the final-state part alone). In tests on Al, Cu or Ru, a line moved by 0.02 eV on average and 0.07 at most with the holes twice as far apart, at the same coverage (6 holes, in PBEsol); by 0.01 eV on average and 0.02 at most with a finer k-mesh (6 holes, in PBEsol); by 0.04 eV on average and 0.14 at most with a cutoff of 600 eV and exact projectors (6 holes, in r²SCAN). At the top of a tall species the holes' distance moved one by 0.11 eV. No thicker slab of a metal was tested. No shift of a surface species from a free molecule was checked against measurements, and such a one also has the error of the face's vacuum level. The lines are for this coverage, and include the field of the species in the other cells. In three PBEsol tests outside metals, a quarter of the coverage moved a line by 0.14 to 0.37 eV, or 14 to 27% of the species' change to the vacuum level. A line also depends on its structure: bonds 0.02 Å shorter moved one molecule's Hf 4f by 0.22 eV.", "substrate": {"about": "Its own lines are of a hole in a supercell of 96 atoms of the bulk crystal, at the slab's calculated lattice. The scales' crystals have lattices of their own, so even a pure metal's line can differ a little from the one that sets its scale.", "binding_energy_eV": {"Ni 2p3/2": {"r²SCAN": 853.74, "RPBE": 853.68, "PBEsol": 853.66}, "Si 2p3/2": {"r²SCAN": 99.57, "RPBE": 99.68, "PBEsol": 99.77}}, "clean_face's_work_function_eV": {"r²SCAN": 4.72, "RPBE": 4.54, "PBEsol": 4.73}, "work_function_with_the_species_in_r²SCAN_eV": 5.24}, "lines": [{"line": "F 1s", "atom": "F1", "which_is": "F, bonded to Si of the surface", "atoms_like_it_with_itself": 1, "bond_lengths_ang": {"surface Si": [1.61]}, "height_over_the_clean_face's_outermost_heavy_atom_ang": 1.5, "binding_energy_eV": {"r²SCAN": 684.96, "RPBE": 684.91, "PBEsol": 684.98}, "shifts": [{"from": "free CF2's F bonded to C", "eV": {"r²SCAN": -5.81, "RPBE": -5.9, "PBEsol": -5.82}, "initial-state_part_in_r²SCAN_eV": -2.41, "final-state_part_in_r²SCAN_eV": -3.4}], "in_r²SCAN": {"bader_charge_without_and_with_the_hole_e": [-0.87, -0.09], "species'_gain_of_bader_electrons_with_the_hole": 0.24, "correction_for_the_hole's_images_already_included_eV": -0.01}}, {"line": "C 1s", "atom": "C2", "which_is": "C in CF, bonded to F, and to 2 Si and Ni of the surface", "atoms_like_it_with_itself": 1, "bond_lengths_ang": {"F": [1.37], "surface Si": [1.87, 1.91], "surface Ni": [2.12]}, "height_over_the_clean_face's_outermost_heavy_atom_ang": 1.0, "binding_energy_eV": {"r²SCAN": 284.29, "RPBE": 284.35, "PBEsol": 284.57}, "shifts": [{"from": "free CF2's C bonded to 2 F", "eV": {"r²SCAN": -9.19, "RPBE": -8.98, "PBEsol": -8.81}, "initial-state_part_in_r²SCAN_eV": -3.0, "final-state_part_in_r²SCAN_eV": -6.19}], "in_r²SCAN": {"bader_charge_without_and_with_the_hole_e": [-0.86, -1.06], "species'_gain_of_bader_electrons_with_the_hole": 0.94, "correction_for_the_hole's_images_already_included_eV": 0.0}}, {"line": "F 1s", "atom": "F3", "which_is": "F in CF, bonded to C", "atoms_like_it_with_itself": 1, "bond_lengths_ang": {"C": [1.37]}, "height_over_the_clean_face's_outermost_heavy_atom_ang": 2.3, "binding_energy_eV": {"r²SCAN": 685.06, "RPBE": 685.12, "PBEsol": 685.19}, "shifts": [{"from": "free CF2's F bonded to C", "eV": {"r²SCAN": -5.71, "RPBE": -5.69, "PBEsol": -5.61}, "initial-state_part_in_r²SCAN_eV": -1.92, "final-state_part_in_r²SCAN_eV": -3.79}], "in_r²SCAN": {"bader_charge_without_and_with_the_hole_e": [-0.65, 0.01], "species'_gain_of_bader_electrons_with_the_hole": 0.72, "correction_for_the_hole's_images_already_included_eV": -0.03}}, {"line": "Ni 2p3/2", "atom": "Ni4", "which_is": "surface Ni bonded to 4 Si, and to C of the species", "atoms_like_it_with_itself": 1, "bond_lengths_ang": {"Si": [2.25, 2.25, 2.27, 2.29], "species C": [2.12]}, "height_over_the_clean_face's_outermost_heavy_atom_ang": 0.0, "binding_energy_eV": {"r²SCAN": 853.02, "RPBE": 852.98, "PBEsol": 852.98}, "shifts": [{"from": "the substrate's own line", "eV": {"r²SCAN": -0.72, "RPBE": -0.69, "PBEsol": -0.69}, "initial-state_part_in_r²SCAN_eV": -0.72, "final-state_part_in_r²SCAN_eV": 0.0}], "in_r²SCAN": {"bader_charge_without_and_with_the_hole_e": [-0.35, -0.01], "correction_for_the_hole's_images_already_included_eV": 0.0}}, {"line": "Si 2p3/2", "atom": "Si5", "which_is": "surface Si bonded to 4 Ni, and to C of the species", "atoms_like_it_with_itself": 1, "bond_lengths_ang": {"Ni": [2.25, 2.28, 2.29, 2.55], "species C": [1.87]}, "height_over_the_clean_face's_outermost_heavy_atom_ang": 0.2, "binding_energy_eV": {"r²SCAN": 99.12, "RPBE": 99.21, "PBEsol": 99.33}, "shifts": [{"from": "the substrate's own line", "eV": {"r²SCAN": -0.45, "RPBE": -0.47, "PBEsol": -0.43}, "initial-state_part_in_r²SCAN_eV": -0.42, "final-state_part_in_r²SCAN_eV": -0.03}], "in_r²SCAN": {"bader_charge_without_and_with_the_hole_e": [1.07, 0.24], "correction_for_the_hole's_images_already_included_eV": 0.0}}, {"line": "Si 2p3/2", "atom": "Si6", "which_is": "surface Si bonded to 4 Ni and Si, and to F of the species", "atoms_like_it_with_itself": 1, "bond_lengths_ang": {"Ni": [2.26, 2.28, 2.34, 2.35], "Si": [2.58], "species F": [1.61]}, "height_over_the_clean_face's_outermost_heavy_atom_ang": 0.1, "binding_energy_eV": {"r²SCAN": 99.98, "RPBE": 100.03, "PBEsol": 100.11}, "shifts": [{"from": "the substrate's own line", "eV": {"r²SCAN": 0.41, "RPBE": 0.36, "PBEsol": 0.34}, "initial-state_part_in_r²SCAN_eV": 0.15, "final-state_part_in_r²SCAN_eV": 0.26}], "in_r²SCAN": {"bader_charge_without_and_with_the_hole_e": [1.22, 0.51], "correction_for_the_hole's_images_already_included_eV": 0.0}}, {"line": "Si 2p3/2", "atom": "Si7", "which_is": "surface Si bonded to 4 Ni and Si, and to C of the species", "atoms_like_it_with_itself": 1, "bond_lengths_ang": {"Ni": [2.32, 2.33, 2.4, 2.41], "Si": [2.55], "species C": [1.91]}, "height_over_the_clean_face's_outermost_heavy_atom_ang": 0.1, "binding_energy_eV": {"r²SCAN": 99.2, "RPBE": 99.3, "PBEsol": 99.41}, "shifts": [{"from": "the substrate's own line", "eV": {"r²SCAN": -0.36, "RPBE": -0.38, "PBEsol": -0.35}, "initial-state_part_in_r²SCAN_eV": -0.4, "final-state_part_in_r²SCAN_eV": 0.04}], "in_r²SCAN": {"bader_charge_without_and_with_the_hole_e": [0.96, 0.07], "correction_for_the_hole's_images_already_included_eV": 0.0}}], "agreement_of_the_functionals": {"shifts_whose_sign_they_agree_on": 7, "shifts_whose_sign_they_disagree_on": 0, "their_mean_span": "0.10 eV, or 3% of the shifts' mean size"}, "clean_face's_top_atoms'_binding_energies_in_r²SCAN_eV": ["Si bonded to 4 Ni and Si, 0.0 Å deep: 98.99", "Ni bonded to 4 Si, 0.0 Å deep: 852.90", "Si bonded to 5 Ni, 0.0 Å deep: 99.49", "Ni bonded to 5 Si, 0.1 Å deep: 852.82", "Ni bonded to 6 Si, 1.4 Å deep: 853.49", "Si bonded to 6 Ni and Si, 1.7 Å deep: 99.35", "Ni bonded to 6 Si, 2.0 Å deep: 853.55"], "structure": {"about": "In Å, with z along the outward normal. The atoms with lines are numbered, and the rest of the species and the slab's nearest atoms follow.", "cell_ang": [[10.179, 0.0, 0.0], [0.0, 11.095, 0.0], [0.0, 0.0, 19.0]], "atoms": ["F1 0.00 0.00 0.00", "C2 -4.30 0.91 -0.51", "F3 -4.60 1.19 0.79", "Ni4 -4.45 2.75 -1.57", "Si5 -2.71 1.35 -1.38", "Si6 -0.17 -0.65 -1.47", "Si7 -5.19 -0.49 -1.45", "Si -5.98 2.29 -3.15", "Ni -1.90 -2.09 -1.68", "Si -3.48 4.07 -3.13", "Ni -1.75 0.11 -3.04", "Ni 0.66 -2.75 -1.71", "Ni -1.91 3.48 -1.62", "Si -5.19 4.92 -1.52", "Ni -6.93 -2.02 -1.60", "Ni -4.42 -2.69 -1.68", "Ni 0.79 0.73 -3.11", "Ni -4.30 0.77 -3.29", "Ni -6.82 0.10 -3.11", "Si -3.46 -1.35 -3.12", "Si 1.68 -1.41 -3.10", "Ni -6.97 3.55 -1.58", "Si -0.87 2.25 -3.11", "Si -7.76 1.46 -1.55", "Ni -4.39 2.83 -4.83", "Si -0.92 -3.37 -3.17", "Si -0.18 -0.50 -4.79", "Ni -9.51 2.87 -1.59", "Si -5.28 -0.53 -4.84", "Si -5.99 -3.32 -3.14", "Si -2.67 1.33 -4.81"]}, "run_times": ["the ground state of a slab in VASP, in PBEsol and then RPBE and then r²SCAN (83 atoms): 1,736 s on 16 vCPUs (AMD EPYC).", "a core hole of a slab in VASP, in PBEsol and then RPBE and then r²SCAN, 7 runs (83 atoms): 1,105 to 1,368 s each on 16 vCPUs (AMD EPYC, Intel Xeon)."]}